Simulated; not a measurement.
{"material": "anatase TiO₂ with 1 Sn for Ti in 8 formula units, as a (101) film at −2% biaxial strain", "wanted": "its permittivity, soft modes and gap, as a capacitor's dielectric", "series": ["anatase TiO₂ with 1 M for Ti in 8 formula units, as a (101) film at −2% biaxial strain: M changes", "anatase TiO₂ with 1 Sn for Ti in 8 formula units, as a (hkl) film at −2% biaxial strain: the film's plane changes", "anatase TiO₂ with 1 Sn for Ti in 8 formula units, as a (101) film under biaxial strain: the strain changes"], "method": "Plane-wave PAW DFT in VASP 6.6.1 (a patched build, r10), at 0 K and without spin, in a neutral periodic cell, Ti₇SnO₁₆. It has a cutoff of 600 eV, mostly the GW potentials, a correction for Pulay stress, and 8 k-points, moved a quarter of a step off Γ. The learned potential PET-MAD searched for distortions from 33 shaken starts, and PBEsol relaxed its lowest minimum. Each functional relaxed the atoms and the lattice itself, and went on downhill wherever a vibration at Γ was unstable, alone or with a strain, whose stiffness was taken from the learned potential. So only distortions with this cell's period were tried. The film is a bulk cell with no surfaces, which can stretch and shear out of its plane. Its strain is counted from the stress-free cell's lattice in the same functional, with the shear that its dopants' order gives it, and is positive in tension. Force constants are by central differences: along all 69 directions in PBEsol, and along the soft and polar ones (15 in r²SCAN+rVV10 and 16 in the LDA) in the others, with PBEsol's between the rest. Optical permittivities and Born charges are by perturbation theory, which VASP doesn't have for meta-GGAs. So each permittivity that is labelled r²SCAN+rVV10 has that functional's structure and forces, but PBEsol's optical part and Born charges on that structure. For fields of 1 MV/cm, the atoms are relaxed at fixed strain under the field's forces on their zero-field Born charges, with the symmetry that the field leaves. Gaps are on a finer mesh through Γ. A hybrid's is for the r²SCAN+rVV10 structure, as PBEsol's gap there plus the hybrid's change from it on a coarse mesh. The dielectric-dependent hybrid is PBE0 with its share of exact exchange set to 1 over PBEsol's mean optical permittivity there.", "definitions": "Permittivities are relative and at fixed strain, for one domain with classical ions at 0 K, and have no part from moving walls, hopping defects or carriers. a, b and c are the conventional axes of the ideal anatase structure, as this cell deforms them. Where it shears them, values along a, b and c are along the three perpendicular directions that lie nearest to them. A mean is a third of the trace. A numerical range is for every force constant being 0.1 eV/Å² stiffer or softer, and a permittivity is given as over a value where a direction that carries a dipole is too flat to resolve. The permittivity between two fields is the change in electric displacement over the change in field, each applied to the relaxed cell. An axis's soft mode is the lowest transverse vibration that gives at least a tenth of the ions' permittivity along it, or else the one that gives most. Where several give about a tenth, a slight change in the forces can change which that is. Even with no strain, a film's plane can split equal vibrations, and so their share. A negative frequency is an imaginary one. A polar distortion is one that allows a polarisation which the ions on their ideal sites wouldn't, and may be only a dopant's off-centring. Shifts are from the nearest ideal sites, less the anions' mean shift. Their polarisation has no part from the electrons, and includes that of the atoms that move around a dopant or vacancy, which isn't ferroelectricity. Space groups hold within 0.012 Å, and coordinations are Hoppe's effective ones. A cell's framework is the bonds of the cations on Ti's sites, up to 1.3 times each one's mean length. The cell counts as its phase while it keeps most of the ideal framework's bonds, gains few others, and keeps roughly its shape, so it may be tilted, distorted, or rebuilt around a dopant.", "known_errors": ["Against measurements, where the first method is judged by marks that were set beforehand. In these checks alone, a cell with any polar distortion counts as having a 1/ε of 0, since none of the measured crystals is ferroelectric.", "1/ε of rutile, anatase, SnO₂ and GeO₂ at room temperature, in r²SCAN+rVV10, PBEsol and the LDA: 7 values are off by a mean 27%, 31% and 21%, or with signs −23%, −31% and −19% (mark 20%). That misses.", "1/ε of rutile, titanates and BaZrO₃ under 50 K, in r²SCAN+rVV10, PBEsol and the LDA: 6 values are off by a mean 32%, 49% and 31%, or with signs −27%, −49% and −2.7% (mark 20%). That misses.", "1/ε between undoped oxides or their axes, in r²SCAN+rVV10, PBEsol and the LDA: 20 changes are off by 23%, 24% and 26% of their mean size (mark 50%); the sign is right in 20, 20 and 20 of 20 (mark 80%). That passes. Scored again afterwards, with each polar cell's own permittivity: 20 changes are off by 24%, 26% and 26% of their mean size; the sign is right in 20, 19 and 20 of 20.", "1/ε with doping or alloying, in rutile, perovskites and MgO, where Al in rutile has only a sign, in r²SCAN+rVV10, PBEsol and the LDA: 7 changes are off by 132%, 122% and 136% of their mean size (mark 50%); the sign is right in 8, 5 and 7 of 10 (mark 80%). That misses. Scored again afterwards, with each polar cell's own permittivity: 7 changes are off by 62%, 72% and 63% of their mean size; the sign is right in 8, 6 and 7 of 10.", "Anatase's soft mode under strain, with no measurement on strained rutile, in r²SCAN+rVV10, PBEsol and the LDA: 3 changes are off by 113%, 121% and 62% of their mean size (mark 50%); the sign is right in 3, 3 and 3 of 3 (mark 100%). That misses.", "SrTiO₃'s permittivity between ±1 MV/cm at room temperature, from a fit that is probably extrapolated, and which of two directions in rutile a field lowers more, in r²SCAN+rVV10, PBEsol and the LDA: 1 value is off by 39%, 54% and 17%, or with signs 39%, 54% and 17% (mark 30%); the sign is right in 1, 1 and 1 of 1 (mark 100%). That misses.", "Undoped oxides' soft modes at room temperature, in r²SCAN+rVV10, PBEsol and the LDA: 11 values are off by a mean 17%, 27% and 15%, or with signs −14%, −27% and −9% (mark 15%). That misses.", "Lattice constants from rutile to RuO₂, IrO₂ and SnO₂, in r²SCAN+rVV10, PBEsol and the LDA: 6 changes are off by 10%, 17% and 16% of their mean size (mark 20%); the sign is right in 6, 6 and 6 of 6 (mark 100%). That passes.", "Undoped oxides' lattice constants at room temperature, in r²SCAN+rVV10, PBEsol and the LDA: 12 values are off by a mean 0.2%, 0.3% and 1.2%, or with signs −0.2%, −0.3% and −1.2% (mark 0.5%). That passes.", "Undoped oxides' optical permittivity, which for the first method is PBEsol's on its structure, in r²SCAN+rVV10, PBEsol and the LDA: 7 values are off by a mean 15%, 16% and 15%, or with signs 15%, 16% and 15% (mark 10%). That misses.", "Undoped oxides' gaps, mostly optical ones, in HSE06, the dielectric-dependent hybrid, r²SCAN+rVV10, PBEsol and the LDA: 18 values are off by a mean 8%, 6%, 29%, 42% and 40%, or with signs −2.6%, 3.0%, −29%, −42% and −40% (mark 10%); 11 changes are off by 38%, 20%, 38%, 48% and 43% of their mean size (mark 50%); the sign is right in 10, 11, 10, 9 and 10 of 11 (mark 80%). That passes.", "A ferroelectric cell's permittivity is that of one frozen domain. So a dopant or strain that makes it more polar can lower it here, and yet raise it at room temperature, by bringing the Curie point nearer. No such permittivity has a check against measurements.", "A finer k-mesh moved a soft mode's force constant by up to 0.1 eV/Å² in rutile, anatase and SrTiO₃, which is about 3% of a permittivity of 100, and 30% of one of 1,000. Equivalent axes can differ by as much. Four cases were repeated whole on finer meshes, which moved their gaps by under 1%.", "In the first 63 repeats in Quantum ESPRESSO, with other potentials, PBEsol's 1/ε differed by a median 3%. Soft crystals differed more: KTaO₃'s permittivity was about 330 here and 2,500 there, and BaO's 109 and 75.", "A doped cell is one arrangement, and not an average over them. So the arrangement, and the cell's shape, can decide the sign of a change, and of a trend with the share.", "The learned potential slightly favours polar forms. Of the first 135 cells that were searched again from another seed, two ended lower, by 1 and 4 meV per formula unit. "], "static_permittivity_normal_to_the_film": {"r²SCAN+rVV10": 58.4, "PBEsol": 66.8, "LDA": 53.5}, "static_permittivity_along_a_b_c": {"r²SCAN+rVV10": [57.8, 37.6, 22.8], "PBEsol": [66.3, 39.8, 23.8], "LDA": [53.2, 34.7, 21.9]}, "mean_static_permittivity": {"r²SCAN+rVV10": 39.4, "PBEsol": 43.3, "LDA": 36.6}, "principal_static_permittivities": {"r²SCAN+rVV10": [21.2, 37.6, 59.4], "PBEsol": [22.0, 39.8, 68.0], "LDA": [20.7, 34.7, 54.4]}, "optical_permittivity_along_a_b_c": {"PBEsol on the r²SCAN+rVV10 structure": [6.21, 6.5, 5.87], "PBEsol": [6.19, 6.49, 5.86], "LDA": [6.22, 6.5, 5.86]}, "normal to the film": {"static_permittivity's_numerical_range": {"r²SCAN+rVV10": [57.2, 59.8], "PBEsol": [64.9, 69.0], "LDA": [52.3, 54.8]}, "permittivity_between_fields_of_±1_MV_per_cm": {"r²SCAN+rVV10": 58.2, "PBEsol": 65.4, "LDA": 52.8}, "polarisation_gained_in_each_field_uC_per_cm2": {"r²SCAN+rVV10": [4.95, 5.17], "PBEsol": [5.57, 5.84], "LDA": [4.57, 4.61]}, "energy_stored_in_each_field_J_per_cm3": {"r²SCAN+rVV10": [2.46, 2.59], "PBEsol": [2.74, 2.89], "LDA": [2.26, 2.29]}}, "soft_mode_along_a_b_c_per_cm": {"r²SCAN+rVV10": [116, 156, 316], "PBEsol": [101, 148, 301], "LDA": [144, 273, 315]}, "its_share_of_the_ions'_permittivity": {"r²SCAN+rVV10": [0.11, 0.11, 0.31], "PBEsol": [0.14, 0.12, 0.28], "LDA": [0.13, 0.5, 0.26]}, "the_cell's_lowest_and_highest_optical_vibration_per_cm": {"PBEsol": [53, 827]}, "gap_eV": {"r²SCAN+rVV10": 2.6, "PBEsol": 2.2, "LDA": 2.19, "HSE06": 3.77, "dielectric-dependent hybrid": 3.67}, "dielectric-dependent_hybrid's_share_of_exact_exchange": 0.161, "space_group": {"r²SCAN+rVV10": "Cm, whose arrangement is itself polar", "PBEsol": "Cm, whose arrangement is itself polar", "LDA": "Cm, whose arrangement is itself polar"}, "a_b_c_A": {"r²SCAN+rVV10": [3.833, 3.716, 9.621], "PBEsol": [3.829, 3.711, 9.674], "LDA": [3.796, 3.683, 9.602]}, "angles_deg": {"r²SCAN+rVV10": [90.0, 87.6, 90.0], "PBEsol": [90.0, 87.6, 90.0], "LDA": [90.0, 87.4, 90.0]}, "volume_per_formula_unit_A3": {"r²SCAN+rVV10": 34.24, "PBEsol": 34.34, "LDA": 33.52}, "mean_polar_shift_of_Ti_along_a_b_c_A": {"r²SCAN+rVV10": [0.014, 0.0, -0.001], "PBEsol": [0.015, 0.0, -0.002], "LDA": [0.015, 0.0, -0.002]}, "polarisation_of_the_ions'_shifts_by_formal_charges_uC_per_cm2": {"r²SCAN+rVV10": 1.1, "PBEsol": 1.3, "LDA": 1.1}, "as_a_film": {"normal_along_a_b_c": [0.93, 0.0, 0.36], "mean_stress_in_the_plane_GPa": {"r²SCAN+rVV10": -5.7, "PBEsol": -5.2, "LDA": -5.5}, "energy_over_the_stress-free_cell_meV_per_formula_unit": {"r²SCAN+rVV10": 25.0, "PBEsol": 23.4, "LDA": 24.0}}, "what_explains_them_in_r²SCAN+rVV10": {"by_element": {"Ti": {"mean_bond_A": 1.937, "shortest_bond_A": 1.874, "coordination": 5.9, "largest_shift_A": 0.11, "mean_PBEsol_born_charge_along_a_b_c_e": [6.13, 6.53, 5.45]}, "Sn": {"mean_bond_A": 2.021, "shortest_bond_A": 1.984, "coordination": 5.9, "largest_shift_A": 0.06, "mean_PBEsol_born_charge_along_a_b_c_e": [4.72, 4.72, 4.8]}, "O": {"largest_shift_A": 0.13, "mean_PBEsol_born_charge_along_a_b_c_e": [-2.98, -3.15, -2.68]}}, "framework's_bonds": {"ideal": 48, "lost": 0, "new": 0}, "valence_edge": {"over_the_mean_potential_at_the_oxygen_cores_eV": 122.32, "elements'_shares": {"O": 0.97}}, "conduction_edge": {"over_the_mean_potential_at_the_oxygen_cores_eV": 124.91, "elements'_shares": {"Ti": 0.98}}}, "changes": {"from": "anatase TiO₂ with 1 Sn for Ti in 8 formula units, as a (101) film at 0% biaxial strain", "1000 over the static permittivity normal to the film": {"r²SCAN+rVV10": -2.5, "PBEsol": -2.6, "LDA": -3.1, "methods_agree_on_the_sign": "yes"}, "1000 over the mean static permittivity": {"r²SCAN+rVV10": 3.0, "PBEsol": 2.8, "LDA": 2.7, "methods_agree_on_the_sign": "yes"}, "the permittivity between fields of ±1 MV/cm normal to the film": {"r²SCAN+rVV10": 7.6, "PBEsol": 9.6, "LDA": 7.3, "methods_agree_on_the_sign": "yes"}, "the gap, in eV": {"r²SCAN+rVV10": 0.02, "PBEsol": 0.02, "LDA": 0.03, "HSE06": 0.03, "dielectric-dependent hybrid": 0.03, "methods_agree_on_the_sign": "too close to tell"}}, "wholly_in_r²SCAN+rVV10": {"no_result": "The runs in finite fields, for r²SCAN+rVV10's own optical permittivity and Born charges, hadn't converged, since those charges were far from adding up to zero."}, "r²SCAN+rVV10_structure": {"cell_A": [[3.832, 3.716, 0.113], [3.832, -3.716, 0.113], [-0.115, 0.0, -9.621]], "fractional_positions": {"Ti": "0.9931 0.4931 0.5046; 0.2553 0.2621 0.2411; 0.9922 0.9930 0.0029; 0.2558 0.7558 0.7543; 0.7601 0.2601 0.7534; 0.7621 0.7553 0.2411; 0.4930 0.4922 0.0029", "Sn": "0.4919 0.9919 0.5014", "O": "0.0124 0.5124 0.2877; 0.0028 0.5028 0.7106; 0.0065 0.0068 0.7959; 0.5088 0.0088 0.2859; 0.2471 0.2469 0.0397; 0.2311 0.2476 0.4493; 0.5021 0.0021 0.7154; 0.0033 0.0057 0.2041; 0.2382 0.7382 0.5501; 0.2420 0.7420 0.9604; 0.5068 0.5065 0.7959; 0.7514 0.2514 0.5500; 0.7469 0.7471 0.0397; 0.7476 0.7311 0.4493; 0.7439 0.2439 0.9602; 0.5057 0.5033 0.2041"}}, "run_times": ["a search with the learned potential PET-MAD, 2 runs (24 atoms): 85 to 94 s each on 16 vCPUs (AMD EPYC).", "PBEsol relaxation in VASP, 4 runs (24 atoms): 60 to 177 s each on 16 vCPUs (AMD EPYC, Intel Xeon).", "PBEsol forces on displaced atoms in VASP, 5 runs (24 atoms): 648 to 1,204 s each on 16 vCPUs (AMD EPYC, Intel Xeon).", "r²SCAN+rVV10 relaxation in VASP, 2 runs (24 atoms): 796 to 1,172 s each on 16 vCPUs (AMD EPYC, Intel Xeon).", "PBEsol permittivity and Born charges by perturbation theory in VASP, 3 runs (24 atoms): 676 to 831 s each on 16 vCPUs (AMD EPYC, Intel Xeon).", "r²SCAN+rVV10 forces on displaced atoms in VASP, 5 runs (24 atoms): 641 to 1,157 s each on 16 vCPUs (AMD EPYC, Intel Xeon).", "r²SCAN+rVV10 relaxation under constant forces in VASP, 2 runs (24 atoms): 749 to 789 s each on 16 vCPUs (AMD EPYC, Intel Xeon).", "r²SCAN+rVV10 levels on a fine mesh in VASP (24 atoms): 506 s on 16 vCPUs (AMD EPYC).", "PBEsol relaxation under constant forces in VASP, 2 runs (24 atoms): 142 to 299 s each on 16 vCPUs (AMD EPYC).", "PBEsol levels on a fine mesh in VASP, 3 runs (24 atoms): 171 to 287 s each on 16 vCPUs (AMD EPYC, Intel Xeon).", "LDA relaxation in VASP, 2 runs (24 atoms): 120 s each on 16 vCPUs (Intel Xeon).", "LDA forces on displaced atoms in VASP, 3 runs (24 atoms): 115 to 534 s each on 16 vCPUs (AMD EPYC, Intel Xeon).", "LDA permittivity and Born charges by perturbation theory in VASP (24 atoms): 646 s on 16 vCPUs (AMD EPYC).", "LDA relaxation under constant forces in VASP, 2 runs (24 atoms): 108 to 159 s each on 16 vCPUs (AMD EPYC).", "LDA levels on a fine mesh in VASP (24 atoms): 279 s on 16 vCPUs (AMD EPYC).", "HSE06 single point in VASP, 2 runs (24 atoms): 695 to 915 s each on 32 vCPUs (AMD EPYC).", "dielectric-dependent hybrid single point in VASP (24 atoms): 650 s on 32 vCPUs (AMD EPYC).", "r²SCAN+rVV10 permittivity and Born charges in finite fields in VASP (24 atoms): 1,996 s on 32 vCPUs (AMD EPYC)."]}